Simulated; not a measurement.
{"material": "amorphous Si₉₅B₅ oxynitride with 58% N", "family": "silicate glasses and oxynitrides", "design": {"base": "Si", "second": "B", "second_percent": 5, "third": null, "third_percent": 0, "fourth": null, "fourth_percent": 0, "nitrogen": 58}, "nominal_atomic_percent": {"B": 1.98, "N": 35.08, "O": 25.41, "Si": 37.53}, "method": "One cell of this glass, which learned potentials quenched from the melt and DFT then relaxed. One cell's values scatter about the glass's. Springs kept the hot anions from pairing. So fast a quench leaves more disorder than a real glass has, and the composition may really crystallise or unmix. VASP then calculated the cells in r²SCAN+rVV10 at one k-point, without spin. A cell counts as relaxed if no force is over 0.15 eV/Å. A learned potential proposes how the ions follow a strain or a field, and directions in which it slides are pinned. That can leave one cell's modulus a fifth too high. The moduli are Voigt's averages, an upper bound. Neighbours are counted within 1.32 times the cation's usual distance to its three nearest anions, and their means are over the cations. The mean bond length averages each kind of bond's median. The formation energy is from the elements' crystals and molecules, whose runs had their own cutoff and k-meshes, with no correction. The electrons' responses are plain r²SCAN's. The spectrum is of independent electrons on a finer mesh, with the empty bands raised by HSE06's shift. Tauc's line is fitted where α is 30,000 to 200,000 per cm, and no gap is given where it ends well below the cells' lowest transitions. The index is at 633 nm, from ε∞ in a finite field, with that spectrum's dispersion.", "check_against_measurements": {"summary": "Against measurements on dense films and bulk glasses of oxides and oxynitrides, this method's mean error, and its root-mean-square error in a change, were: density 1% low and 5% (45 cases); Young's modulus 18% low and 21% (29 cases); index 1% high and 3% (34 cases); dielectric constant κ 3% low and 37% (76 cases); Tauc gap 13% low and 23% (31 cases, and 1 with no value). Over amorphous materials of all sorts, they were 1% high and 2% for 50 bond lengths, and 1% high and 13% for 53 coordination numbers. No formation energy or thermal conductivity was compared.", "properties": {"density": {"bar": "met", "least_change_taken_as_resolved": "12%"}, "Young's modulus": {"bar": "missed, with an error in a change of 21% (23% among films), against a bar of 11% and 64% for predicting no change", "least_change_taken_as_resolved": "26%"}, "refractive index": {"bar": "missed, with an error in a change of 4.1% among films, against a bar of 3.5% and 19% for predicting no change", "least_change_taken_as_resolved": "7%"}, "dielectric constant κ": {"bar": "missed, with an error in a change of 37% (45% among films), against a bar of 15% and 90% for predicting no change", "least_change_taken_as_resolved": "57%"}, "Tauc gap": {"bar": "missed, with an error in a change of 23%, against a bar of 9% and 39% for predicting no change", "least_change_taken_as_resolved": "26%"}, "mean bond length": {"bar": "missed, with an error in a change of 2.7% among films, against a bar of 2% and 22% for predicting no change", "least_change_taken_as_resolved": "4%"}, "mean coordination number": {"bar": "missed, with an error in a change of 13% (15% among films), against a bar of 10% and 69% for predicting no change", "least_change_taken_as_resolved": "17%"}}}, "atoms_in_the_cell": {"B": 2, "N": 36, "O": 27, "Si": 39}, "density_g_per_cm3": 2.603, "youngs_modulus_gpa": 148.497, "mean_coordination": 3.902, "mean_bond_length_angstrom": 1.692, "formation_energy_ev_per_atom": -1.723, "bulk_modulus_gpa": 103.52, "shear_modulus_gpa": 58.884, "failures": [], "structure_from_the_learned_potential": {"cubic_cell_side_angstrom": 10.955, "positions_angstrom": {"B": [[3.904, 6.775, 9.479], [1.026, 5.329, 0.402]], "N": [[7.811, 3.169, 7.271], [9.137, 9.892, 10.586], [5.968, 10.661, 4.956], [10.162, 1.581, 3.469], [9.567, 3.996, 10.45], [1.248, 2.396, 10.319], [2.371, 1.945, 2.14], [0.128, 4.132, 8.497], [2.914, 6.938, 10.604], [3.502, 3.504, 8.639], [1.399, 1.339, 4.952], [5.531, 2.305, 5.626], [1.174, 7.969, 6.521], [6.804, 8.809, 3.021], [2.507, 6.269, 4.353], [7.874, 0.767, 6.667], [2.044, 4.614, 0.949], [8.924, 10.117, 4.66], [4.713, 4.766, 0.004], [10.872, 6.099, 5.593], [3.714, 3.709, 4.023], [3.775, 0.846, 3.815], [8.513, 3.705, 2.169], [0.228, 6.17, 10.707], [9.599, 9.511, 2.43], [0.65, 8.598, 0.886], [5.042, 2.034, 10.241], [1.508, 2.094, 7.56], [6.157, 4.619, 8.924], [3.604, 0.441, 6.528], [8.578, 7.285, 4.374], [0.956, 10.423, 3.174], [7.647, 0.994, 9.382], [6.871, 8.708, 5.956], [6.541, 0.391, 0.512], [2.099, 4.485, 6.387]], "O": [[7.353, 5.91, 6.554], [4.692, 4.804, 6.312], [7.416, 5.651, 0.253], [4.593, 7.997, 4.354], [4.066, 6.245, 2.153], [9.205, 7.863, 6.915], [1.179, 10.473, 7.168], [3.017, 0.653, 9.131], [0.029, 3.109, 1.555], [10.602, 3.08, 5.976], [9.92, 1.747, 8.696], [5.252, 7.049, 9.805], [6.34, 4.473, 4.113], [0.994, 3.847, 3.973], [7.038, 3.115, 0.277], [5.221, 2.477, 2.108], [2.755, 8.424, 2.595], [9.134, 1.314, 0.928], [3.547, 6.178, 8.286], [8.636, 5.548, 8.646], [8.999, 4.582, 4.478], [5.384, 10.65, 8.674], [1.179, 8.606, 9.204], [3.331, 9.178, 7.989], [0.517, 7.851, 3.697], [10.835, 6.599, 8.423], [7.832, 2.4, 4.461]], "Si": [[3.891, 10.709, 8.073], [1.904, 0.839, 6.507], [8.366, 8.86, 3.493], [2.393, 2.16, 8.994], [7.479, 4.776, 7.812], [1.189, 8.835, 2.549], [10.633, 2.901, 9.604], [4.885, 3.617, 9.629], [7.886, 7.399, 6.061], [5.098, 3.857, 5.039], [6.047, 5.682, 10.286], [7.54, 10.349, 5.714], [9.561, 6.021, 4.612], [3.575, 7.228, 3.36], [10.154, 5.349, 9.288], [6.036, 0.683, 9.776], [3.482, 5.657, 0.748], [1.193, 7.134, 5.017], [8.199, 4.194, 0.512], [5.922, 8.982, 4.406], [10.142, 10.746, 3.571], [3.845, 2.337, 2.951], [7.224, 2.192, 5.961], [5.973, 2.004, 0.759], [7.779, 3.817, 3.702], [8.226, 0.318, 10.887], [4.723, 0.785, 5.254], [2.085, 0.734, 3.472], [2.33, 4.552, 4.65], [10.041, 9.326, 0.819], [1.302, 7.634, 10.498], [9.637, 2.376, 2.035], [1.729, 9.049, 7.719], [8.412, 1.661, 8.06], [0.212, 2.496, 4.574], [10.66, 7.168, 6.976], [3.46, 4.76, 7.422], [1.509, 2.867, 1.004], [0.783, 3.554, 7.07]]}}, "structure_relaxed_by_dft": {"cubic_cell_side_angstrom": 10.941, "positions_angstrom": {"B": [[3.891, 6.783, 9.466], [0.961, 5.308, 0.426]], "N": [[7.816, 3.162, 7.277], [9.109, 9.851, 10.567], [5.96, 10.649, 4.954], [10.152, 1.576, 3.465], [9.562, 3.987, 10.436], [1.26, 2.391, 10.311], [2.374, 1.953, 2.14], [0.137, 4.122, 8.491], [2.889, 6.925, 10.583], [3.506, 3.502, 8.61], [1.389, 1.332, 4.946], [5.52, 2.309, 5.627], [1.188, 7.959, 6.516], [6.799, 8.824, 3.01], [2.505, 6.264, 4.335], [7.863, 0.764, 6.668], [2.012, 4.622, 0.961], [8.919, 10.109, 4.657], [4.694, 4.757, 10.94], [10.857, 6.106, 5.573], [3.715, 3.712, 4.022], [3.773, 0.853, 3.813], [8.491, 3.673, 2.159], [0.189, 6.174, 10.711], [9.591, 9.5, 2.425], [0.646, 8.592, 0.884], [5.03, 2.03, 10.223], [1.505, 2.093, 7.551], [6.159, 4.62, 8.922], [3.591, 0.428, 6.512], [8.561, 7.279, 4.372], [0.96, 10.413, 3.164], [7.642, 0.982, 9.374], [6.876, 8.695, 5.933], [6.52, 0.373, 0.5], [2.098, 4.485, 6.371]], "O": [[7.367, 5.895, 6.554], [4.693, 4.818, 6.308], [7.402, 5.634, 0.267], [4.574, 8.003, 4.342], [4.061, 6.234, 2.14], [9.2, 7.854, 6.926], [1.171, 10.459, 7.164], [3.014, 0.644, 9.112], [0.017, 3.099, 1.544], [10.59, 3.084, 5.967], [9.916, 1.721, 8.696], [5.241, 7.047, 9.809], [6.347, 4.472, 4.128], [0.995, 3.848, 3.955], [7.027, 3.093, 0.275], [5.225, 2.476, 2.109], [2.748, 8.412, 2.578], [9.128, 1.281, 0.924], [3.533, 6.191, 8.268], [8.638, 5.557, 8.659], [9.009, 4.583, 4.428], [5.387, 10.644, 8.635], [1.157, 8.612, 9.197], [3.327, 9.154, 7.994], [0.511, 7.847, 3.688], [10.859, 6.581, 8.402], [7.832, 2.392, 4.467]], "Si": [[3.885, 10.685, 8.055], [1.89, 0.838, 6.499], [8.357, 8.85, 3.492], [2.399, 2.16, 8.98], [7.483, 4.777, 7.822], [1.185, 8.828, 2.539], [10.631, 2.885, 9.59], [4.879, 3.617, 9.609], [7.887, 7.384, 6.059], [5.093, 3.866, 5.04], [6.033, 5.682, 10.286], [7.535, 10.339, 5.704], [9.559, 6.024, 4.575], [3.569, 7.219, 3.341], [10.16, 5.346, 9.281], [6.023, 0.678, 9.755], [3.46, 5.646, 0.74], [1.196, 7.131, 5.009], [8.186, 4.174, 0.507], [5.914, 8.969, 4.394], [10.14, 10.73, 3.576], [3.847, 2.34, 2.953], [7.213, 2.192, 5.964], [5.956, 1.985, 0.756], [7.774, 3.805, 3.693], [8.206, 0.291, 10.878], [4.717, 0.786, 5.25], [2.086, 0.74, 3.466], [2.328, 4.554, 4.64], [10.027, 9.311, 0.815], [1.286, 7.623, 10.481], [9.619, 2.353, 2.033], [1.723, 9.034, 7.714], [8.409, 1.648, 8.057], [0.211, 2.5, 4.562], [10.656, 7.159, 6.963], [3.45, 4.775, 7.409], [1.507, 2.876, 1.007], [0.789, 3.557, 7.059]]}}, "run_times": ["melt and quench on the learned potential PET-MAD-S 1.6 (with VASP's single points, to correct its pressure), 6 runs (96 to 104 atoms): 7,238 to 11,504 s each on 4 vCPUs (AMD EPYC).", "r²SCAN+rVV10 relaxation in VASP, 6 runs (96 to 104 atoms): 246 to 3,283 s each on 16 vCPUs (AMD EPYC).", "r²SCAN response to a field in VASP, 3 runs (96 to 101 atoms): 1,043 to 1,639 s each on 16 vCPUs (AMD EPYC).", "r²SCAN+rVV10 force constants in VASP, 3 runs (96 to 101 atoms): 333 to 798 s each on 16 vCPUs (AMD EPYC, Intel Xeon).", "r²SCAN+rVV10 elastic constants in VASP, 6 runs (96 to 104 atoms): 488 to 3,379 s each on 16 vCPUs (AMD EPYC, Intel Xeon).", "HSE06 levels in VASP, 4 runs (96 to 104 atoms): 106 to 2,250 s each on 16 vCPUs (AMD EPYC).", "r²SCAN optical spectrum in VASP, 4 runs (96 to 104 atoms): 477 to 1,410 s each on 16 vCPUs (AMD EPYC).", "r²SCAN response to a field in VASP, with no result: 643 s on 16 vCPUs (AMD EPYC)."]}